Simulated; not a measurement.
{"formula": "V2O5", "space_group": "C2/m", "property": "electronic permittivity and Born charges", "method": {"name": "HSE06 perturbation theory, with the ions held, on the structure from r²SCAN+rVV10", "program": "dft", "known_error": "In our tests of HSE06 on 19 crystals without moments, the electronic permittivity was typically 2% from the measured one, and at worst 35% too low."}, "notes": ["The indices and the reflectance, at normal incidence, hold well below the gap and above the vibrations, and the polarisability is by Clausius and Mossotti's relation. A single permittivity is a mean over directions, and the single index and the reflectance follow from the mean electronic permittivity. The principal indices are listed lowest first, and the birefringence is their spread.", "Tensors have x along a and y in the plane of a and b, and a Born tensor is that of the atom at its site's listed position, with a row for each direction of the field. An element's sites are numbered in the structure's order.", "The structure's stability wasn't tested in HSE06.", "The remaining notes are on the crystal's structure and ground state.", "The gap in r²SCAN+rVV10 is typically 20 to 30% too narrow, by our tests."], "caution": "The crystal's structure or ground state is in some doubt; see the notes after the results.", "values": {"electronic_permittivity": 4.76, "refractive_index": 2.18, "principal_refractive_indices": [1.949, 2.231, 2.346], "birefringence": 0.397, "reflectance_below_the_gap": 0.138, "electronic_polarisability_Å3_per_formula_unit": 11.5, "electronic_permittivity_tensor": [[5.45, 0, 0.29], [0, 4.98, 0], [0.29, 0, 3.85]], "born_charges_e": [{"site": "V", "mean": 5.64, "tensor": [[6.76, 0, 0.67], [0, 6.12, 0], [0.61, 0, 4.04]]}, {"site": "O1", "mean": -3.11, "tensor": [[-7.25, 0, -2.0], [0, -0.98, 0], [-1.42, 0, -1.11]]}, {"site": "O2", "mean": -1.28, "tensor": [[-0.6, 0, -0.3], [0, -0.6, 0], [-0.08, 0, -2.65]]}, {"site": "O3", "mean": -2.8, "tensor": [[-2.54, 0, 0.63], [0, -5.03, 0], [0.18, 0, -0.83]]}]}, "measured": ["Measured on V2O5 (Pmmn): electronic permittivity 4.", "Measured on V2O5 (Pmmn): refractive index 2.42."], "structure": {"cell": {"a": 11.509, "b": 3.539, "c": 4.241, "beta": 90.38}, "sites": [["V", "4i", 0.1483, 0, 0.1091], ["O", "2a", 0, 0, 0], ["O", "4i", 0.1467, 0, 0.4811], ["O", "4i", 0.3186, 0, 0.9988]], "relaxed_in": "r²SCAN+rVV10", "starting_structure": "a calculated one from the Materials Project"}, "ground_state": {"method": "r²SCAN+rVV10", "program": "dft", "energy_above_hull_meV_per_atom": 15, "magnetic_order": "none"}, "notes_on_the_results": {"notes": ["The remaining notes are on the crystal's structure and ground state.", "The crystal's relaxation began in space group P-1 with 14 atoms in the primitive cell, and ended within 0.03 Å of the higher symmetry of space group C2/m.", "The crystal lies 15 meV per atom above another structure of this formula, one from our own calculations in space group P4/n."]}, "run_times": {"this_property": ["HSE06 single point (7 atoms, 60 k-points): 6 s on 16 vCPUs (AMD EPYC).", "HSE06 DFPT permittivity and Born charges with their ground state (7 atoms, 60 k-points, 120-point k-mesh for the field's response in a reduced basis, 48-point k-mesh for the exact exchange in that response): 18 min on 32 vCPUs (AMD EPYC).", "Together these used 9.5 vCPU-hours."]}}